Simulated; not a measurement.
{"formula": "Co2Ga3", "space_group": "P-3m1", "property": "surface energy and work function", "of": {"face": "(0 1 -1 1)", "termination": "Ga, with Co at 0.30 Å beneath it as cut"}, "method": {"name": "r²SCAN on a slab", "program": "dft", "known_error": "In our r²SCAN tests on four faces of Fe and Ni, work functions were 0.25 to 1.0 eV too low, and Fe's mean surface energy matched measurement; other magnets' are untested."}, "notes": ["Those differ slightly, which adds to the error of any difference between the runs, and can by itself fail a check.", "The slab was started in the crystal's magnetic order, and no other was tried at the face.", "The surface stress is rough: in our test on one face of a metal, it went from 0.8 to 1.9 N/m with the mesh and the thickness.", "The moments are sizes, for each element's outermost atoms, however deep those lie. Each is within a sphere whose radius is about 0.4 of its atom's shortest bond, so a change in that bond at the face changes the value by that alone.", "The cut breaks 25.1 Co–Ga (2.40 to 2.56 Å), 20.9 Ga–Ga (2.66 to 2.91 Å) and 8.4 Co–Co (2.66 Å) bonds per nm², for the two new faces together.", "The slab is bare and stoichiometric. A learned potential (PET-OMat) chose its cut and starting positions, from which r²SCAN relaxed it. A reconstruction may have been missed, and no other thickness was tried.", "The remaining notes are on the crystal's structure and ground state.", "r²SCAN puts the magnetic metals Cr, Fe and Co too low in energy beside many of their compounds, so one that has been made can seem unstable, most of all where that element is among its competing phases.", "r²SCAN can give a metal moments that are too large, or that the real one lacks, and can choose the wrong order."], "caution": "The crystal's structure or ground state is in some doubt; see the notes after the results.", "values": {"surface_energy_J_per_m2": 1.41, "work_function_eV": 4.45, "tensile_surface_stress_averaged_over_directions_N_per_m": 0.5, "outer_atoms_move_out_from_slab_middle_A": {"Ga": -0.25}, "moment_within_spheres_of_topmost_atoms_μB": {"Co": 1.56}, "their_moment_within_spheres_in_the_crystal_μB": {"Co": 0.71}}, "structure": {"cell": {"a": 4.003, "c": 4.856}, "sites": [["Co", "2d", "1/3", "2/3", 0.1361], ["Ga", "1a", 0, 0, 0], ["Ga", "2d", "1/3", "2/3", 0.6363]], "relaxed_in": "r²SCAN", "starting_structure": "a calculated one from the Alexandria database", "slab": {"atoms": 20, "thickness_A": 11.3, "surface_cell": {"a": 4.0, "b": 6.29, "gamma": 108.5}}}, "ground_state": {"method": "r²SCAN", "program": "dft", "energy_above_hull_meV_per_atom": 33, "magnetic_order": "ferromagnetic", "kind_of_order_is_decided_in_this_method": false}, "notes_on_the_results": {"notes": ["The remaining notes are on the crystal's structure and ground state.", "The magnetic order is undecided, since the lowest states are too close to rank with confidence."]}, "run_times": {"this_property": ["The learned potential PET-OMat, first guess at the structure, which DFT may not use (5 atoms): 10 s on 4 vCPUs (Intel Xeon).", "The learned potential PET-OMat, screening and relaxations of candidate slabs, 3 runs (at most 96 atoms): from 38 s (1 face) to 2.6 min (12 faces) on 16 vCPUs, summing to 3.9 min.", "r²SCAN relaxation in a fixed cell (20 atoms, 81 k-points, spin-polarised, cell with vacuum, 7 steps): 6 s on one H100 GPU.", "r²SCAN single point, 3 runs (spin-polarised): from 27 s (5 atoms, 14×14×14 k-mesh) to 5.7 min (20 atoms, 196 k-points, cell with vacuum) on 4 vCPUs (Intel Xeon), summing to 8.8 min.", "r²SCAN single point (5 atoms, 4,508 k-points, spin-polarised): 1.8 min on 16 vCPUs (Intel Xeon Platinum 8259CL).", "r²SCAN single point (10 atoms, 1,596 k-points, spin-polarised): 6 s on one H100 GPU.", "r²SCAN relaxation in a fixed cell, 2 runs (spin-polarised, cell with vacuum): 18 s (15 atoms, 81 k-points, 7 steps) and 2.7 min (30 atoms, 36 k-points, 6 steps) on 16 vCPUs (Intel Xeon).", "r²SCAN single point, 3 runs (spin-polarised, cell with vacuum): from 26 s (15 atoms, 196 k-points) to 2.5 min (30 atoms, 84 k-points) on 16 vCPUs (Intel Xeon), summing to 4.6 min.", "r²SCAN relaxation in a fixed cell (15 atoms, 72 k-points, spin-polarised, cell with vacuum, 4 steps): 16 min on 16 vCPUs (Intel Xeon).", "Together these used 8.3 vCPU-hours and 12 s of an H100.", "These runs were for 4 cuts of its faces together."]}}